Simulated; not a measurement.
{"formula": "SrCu2P2", "space_group": "I4/mmm", "property": "plasma frequency and Fermi velocity", "method": {"name": "r²SCAN", "program": "The DFT code and BoltzTraP2 26.3.1", "known_error": "In our tests on 28 metals, its plasma frequencies missed the measured ones by 13% in the median and were mostly too high, most of all in the magnets Fe and FeSn, at 1.7 and 2.6 times the measured."}, "notes": ["BoltzTraP2 interpolated the bands from 556 irreducible k-points. The sums over the Fermi surface are at 300 K, without spin–orbit coupling. The plasma frequency is Drude's, unscreened. All electrons are taken to have one mean free path λ, which isn't calculated. Correlations that make electrons heavier are left out."], "caution": "The crystal's structure or ground state is in some doubt; see the notes after the results.", "values": {"plasma_frequency_eV": 2.49, "rms_fermi_velocity_1e5_m_per_s": 4.38, "resistivity_times_mean_free_path_1e-16_ohm_m2": 37.8, "lowest_plasma_frequency_eV": 2.46, "highest_plasma_frequency_eV": 2.51, "resistivity_times_mean_free_path_along_best_axis_1e-16_ohm_m2": 34.6, "resistivity_times_mean_free_path_along_worst_axis_1e-16_ohm_m2": 39.6}, "structure": {"cell": {"a": 4.129, "c": 9.754}, "sites": [["Sr", "2a", 0, 0, 0], ["Cu", "4d", 0, 0.5, 0.25], ["P", "4e", 0, 0, 0.3775]], "relaxed_in": "r²SCAN", "starting_structure": "a calculated one from the Open Quantum Materials Database"}, "ground_state": {"method": "r²SCAN", "program": "dft", "energy_above_hull_meV_per_atom": 23, "magnetic_order": "none"}, "notes_on_the_results": {"notes": ["The plasma frequency is 2.51 eV in the ab plane and 2.46 along c, with a root mean square of 2.49. On their own k-mesh, these sums have 0.21 states per eV and atom at the Fermi level.", "The resistivity times λ is 39.6 × 10⁻¹⁶ Ω m² in the ab plane and 34.6 along c, with a harmonic mean of 37.8.", "The remaining notes are on the crystal's structure and ground state.", "Learned potentials relaxed some other structures of this formula and put them higher, and DFT didn't calculate them, so one may still be lower."]}, "run_times": {"this_property": ["r²SCAN single point with band energies, 4 runs (5 atoms, 512 k-points): from 8 s (bands at 89 k-points) to 19 s (bands at 320 k-points) on 4 vCPUs (AMD EPYC), summing to 59 s.", "r²SCAN single point with band energies (5 atoms, 512 k-points, bands at 556 k-points): 4 s on 16 vCPUs (AMD EPYC).", "BoltzTraP2, band interpolation and Boltzmann transport, 3 runs (5 atoms): from 5 s (3 bands, 89 irreducible k-points) to 6 s (4 bands, 556 irreducible k-points) on 4 vCPUs (AMD EPYC), summing to 16 s.", "Together these used 6.1 vCPU-minutes."]}}